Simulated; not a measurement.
{"formula": "Sc5SeS4", "space_group": "R-3m", "property": "shifts of the vibrations at Γ with pressure", "method": {"name": "harmonic modes at Γ, from force constants by perturbation theory in r²SCAN, in cells with 2% less and more volume, with the shape and atoms relaxed", "program": "The DFT code, with our own scripts for the modes and their slopes", "known_error": "In our only test on a metal, Sb, the slope was nearly twice the measured one, while in 14 insulators without moments, half of 62 measured slopes, all under 10 cm⁻¹ per GPa, were met within 0.4."}, "notes": ["A Grüneisen parameter is −d ln ν/d ln V, and a slope is that times the frequency over the bulk modulus, both at zero pressure and 0 K.", "In our tests, two codes' Grüneisen parameters differed by up to 0.15 for lines above 170 cm⁻¹, and mostly by up to 0.4 for those from 90 to 150, and none under 90 was compared. For a line near 90 cm⁻¹ that pressure softens fast, they were −5.9 and −4.4.", "In our tests on 20 non-magnetic metals in r²SCAN, 1.5 times the k-points along each axis changed the highest line's Grüneisen parameter by 3% or less in 18, and by 10 and 14% in the other two.", "The k-points can move a metal's low modes far: in our tests a denser mesh raised one by half in one metal, and made a large imaginary one real in another."], "caution": "Some of these results are doubtful; see the notes after them.", "values": {"highest_mode_slope_cm-1_per_GPa": 5.3, "highest_mode_gruneisen_parameter": 1.64, "least_gruneisen_parameter_of_modes_from_50_cm-1": 1.4, "modes": [{"frequency_cm-1": 93, "symmetry": "Eu", "allowed_in": "infrared", "gruneisen_parameter": 1.9, "slope_cm-1_per_GPa": 1.8, "kinetic_energy_and_motion": "Sc 48%, Se 32%, S 20%"}, {"frequency_cm-1": 95, "symmetry": "Eg", "allowed_in": "Raman", "gruneisen_parameter": 2.1, "slope_cm-1_per_GPa": 1.9, "kinetic_energy_and_motion": "Sc 67%, S 33%"}, {"frequency_cm-1": 124, "symmetry": "A2u", "allowed_in": "infrared", "gruneisen_parameter": 1.4, "slope_cm-1_per_GPa": 1.7, "kinetic_energy_and_motion": "Sc 52%, Se 30%, S 18%"}, {"frequency_cm-1": 130, "symmetry": "A1g", "allowed_in": "Raman", "gruneisen_parameter": 1.6, "slope_cm-1_per_GPa": 2.0, "kinetic_energy_and_motion": "Sc 70%, S 30%"}, {"frequency_cm-1": 150, "symmetry": "A2u", "allowed_in": "infrared", "gruneisen_parameter": 2.9, "slope_cm-1_per_GPa": 4.3, "kinetic_energy_and_motion": "Sc 97%"}, {"frequency_cm-1": 161, "symmetry": "Eu", "allowed_in": "infrared", "gruneisen_parameter": 2.1, "slope_cm-1_per_GPa": 3.4, "kinetic_energy_and_motion": "Sc 63%, Se 24%"}, {"frequency_cm-1": 170, "symmetry": "Eg", "allowed_in": "Raman", "gruneisen_parameter": 2.07, "slope_cm-1_per_GPa": 3.5, "kinetic_energy_and_motion": "Sc 89%"}, {"frequency_cm-1": 181, "symmetry": "A1g", "allowed_in": "Raman", "gruneisen_parameter": 1.77, "slope_cm-1_per_GPa": 3.1, "kinetic_energy_and_motion": "Sc 97%"}, {"frequency_cm-1": 203, "symmetry": "Eu", "allowed_in": "infrared", "gruneisen_parameter": 2.27, "slope_cm-1_per_GPa": 4.5, "kinetic_energy_and_motion": "Sc 71%, Se 26%"}, {"frequency_cm-1": 217, "symmetry": "A2u", "allowed_in": "infrared", "gruneisen_parameter": 2.3, "slope_cm-1_per_GPa": 4.9, "kinetic_energy_and_motion": "Se 49%, Sc 45%"}, {"frequency_cm-1": 277, "symmetry": "Eg", "allowed_in": "Raman", "gruneisen_parameter": 1.95, "slope_cm-1_per_GPa": 5.3, "kinetic_energy_and_motion": "S 87%; stretches Sc–S"}, {"frequency_cm-1": 296, "symmetry": "Eu", "allowed_in": "infrared", "gruneisen_parameter": 2.08, "slope_cm-1_per_GPa": 6.0, "kinetic_energy_and_motion": "S 66%, Sc 34%; stretches Sc–S"}, {"frequency_cm-1": 306, "symmetry": "A2u", "allowed_in": "infrared", "gruneisen_parameter": 1.95, "slope_cm-1_per_GPa": 5.9, "kinetic_energy_and_motion": "S 68%, Sc 32%; stretches Sc–S"}, {"frequency_cm-1": 307, "symmetry": "A1g", "allowed_in": "Raman", "gruneisen_parameter": 1.73, "slope_cm-1_per_GPa": 5.2, "kinetic_energy_and_motion": "S 89%; stretches Sc–S"}, {"frequency_cm-1": 323, "symmetry": "A2u", "allowed_in": "infrared", "gruneisen_parameter": 1.61, "slope_cm-1_per_GPa": 5.1, "kinetic_energy_and_motion": "S 77%, Sc 23%; stretches Sc–S"}, {"frequency_cm-1": 325, "symmetry": "A1g", "allowed_in": "Raman", "gruneisen_parameter": 1.52, "slope_cm-1_per_GPa": 4.8, "kinetic_energy_and_motion": "S 79%, Sc 21%; stretches Sc–S"}, {"frequency_cm-1": 328, "symmetry": "Eu", "allowed_in": "infrared", "gruneisen_parameter": 1.66, "slope_cm-1_per_GPa": 5.3, "kinetic_energy_and_motion": "S 69%, Sc 31%; stretches Sc–S"}, {"frequency_cm-1": 330, "symmetry": "Eg", "allowed_in": "Raman", "gruneisen_parameter": 1.64, "slope_cm-1_per_GPa": 5.3, "kinetic_energy_and_motion": "S 69%, Sc 31%; stretches Sc–S"}], "bulk_modulus_GPa": 102, "percent_change_of_axes_for_1_percent_of_volume": {"a": 0.34, "c": 0.33}}, "structure": {"cell": {"a": 3.717, "c": 45.606}, "sites": [["Sc", "3a", 0, 0, 0], ["Sc", "6c", 0, 0, 0.2045], ["Sc", "6c", 0, 0, 0.3995], ["Se", "3b", 0, 0, 0.5], ["S", "6c", 0, 0, 0.098], ["S", "6c", 0, 0, 0.3006]], "relaxed_in": "r²SCAN", "starting_structure": "a calculated one from the Alexandria database"}, "ground_state": {"method": "r²SCAN", "program": "dft", "energy_above_hull_meV_per_atom": 33, "magnetic_order": "none"}, "notes_on_the_results": {"notes": ["If it's really a metal, free electrons largely hide the infrared lines.", "A separate calculation of its harmonic spectrum, by frozen waves, found no imaginary mode at its own wavevectors."]}, "run_times": {"this_property": ["r²SCAN relaxation in a fixed cell, 7 runs (10 atoms, 675 k-points): from 10 s (1 step) to 25 s (2 steps) on 16 vCPUs, summing to 1.8 min.", "r²SCAN DFPT Γ-point phonons with their ground state, 3 runs (10 atoms, 675 k-points): 36 to 52 min each on 16 vCPUs (Intel Xeon), summing to 2.2 h.", "Together these used 35 vCPU-hours."]}}